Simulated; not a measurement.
{"formula": "PtICl3", "space_group": "C2/m", "property": "electric field gradients and quadrupole couplings", "method": {"name": "r²SCAN+rVV10", "program": "dft", "known_error": "In our tests on 74 crystals, 83 quadrupole couplings of various elements lay typically 10% from the measured ones, and within 25% four times in five, though small ones can be far off."}, "notes": ["The gradients are for atoms at rest. Vzz is the tensor's principal value of largest size. A coupling is the size of eQVzz/h, for the isotope's tabulated quadrupole moment Q (Stone, IAEA, INDC(NDS)-0833, 2021). A site's number counts its element's sites in the structure's order.", "Spin–orbit coupling is left out, which can move the gradients at and beside Pt and I. In our tests it moved some heavy elements' by next to nothing, and Bi's in Bi₂Se₃ by over half."], "caution": "The crystal's structure or ground state is in some doubt; see the notes after the results.", "values": {"sites": {"Pt": {"Vzz_1e21_V_per_m2": null}, "I": {"Vzz_1e21_V_per_m2": -118, "asymmetry": 0.09, "isotope": "127I", "quadrupole_coupling_size_MHz": 1968, "highest_NQR_line_MHz": 589}, "Cl1": {"Vzz_1e21_V_per_m2": -25.0, "asymmetry": 0.4, "Vzz_axis": "along c", "isotope": "35Cl", "quadrupole_coupling_size_MHz": 49.5, "highest_NQR_line_MHz": 25.4}, "Cl2": {"Vzz_1e21_V_per_m2": 28.5, "asymmetry": 0.15, "Vzz_axis": "along c (towards a neighbouring Pt)", "isotope": "35Cl", "quadrupole_coupling_size_MHz": 56.3, "highest_NQR_line_MHz": 28.3}}}, "structure": {"cell": {"a": 11.421, "b": 7.482, "c": 7.824, "beta": 131.66}, "sites": [["Pt", "4g", 0, 0.2411, 0], ["I", "4i", 0.2934, 0, 0.8023], ["Cl", "4i", 0.1887, 0, 0.1847], ["Cl", "8j", -0.0012, 0.2465, 0.7011]], "relaxed_in": "r²SCAN+rVV10", "starting_structure": "a guess, made by putting other elements into another crystal's structure, and relaxing or resizing it with learned potentials"}, "ground_state": {"method": "r²SCAN+rVV10", "program": "dft", "energy_above_hull_meV_per_atom": 0, "magnetic_order": "none"}, "notes_on_the_results": {"notes": ["In 10²¹ V/m², Vzz comes out as −18.2 (asymmetry 0.25) at Pt. That isn't given as a value, since it's what is left of large parts that cancel, on which our codes have disagreed.", "By Löwdin's projections, Cl1's p orbital along the axis of Vzz holds 1.99 electrons, and the two across it 1.63 each on average; Cl2's p orbital along the axis of Vzz holds 1.51 electrons, and the two across it 1.96 each on average. These counts move charge from anions to cations, so they compare only between sites with like neighbours, and to about 0.03 electron. In our tests such counts followed large changes of a gradient, but not always those of about 10%.", "The remaining notes are on the crystal's structure and ground state.", "In our tests on compounds of Rh, Ir, Pd, Pt or Au with oxygen or a halogen, so narrow a gap in r²SCAN+rVV10 was typically 45 to 65% narrower than HSE06's, which may itself be too wide."]}, "run_times": {"this_property": ["r²SCAN+rVV10 single point with electric field gradients (10 atoms, 180 k-points): 12 s on 16 vCPUs (Intel Xeon).", "r²SCAN+rVV10 single point (10 atoms, 180 k-points): 9 s on 16 vCPUs (AMD EPYC).", "Together these used 5.6 vCPU-minutes."]}}